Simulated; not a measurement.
{"formula": "YTi3Fe8", "space_group": "R3m", "property": "plasma frequency and Fermi velocity", "method": {"name": "r²SCAN", "program": "The DFT code and BoltzTraP2 26.3.1", "known_error": "In our tests on 28 metals, its plasma frequencies missed the measured ones by 13% in the median and were mostly too high, most of all in the magnets Fe and FeSn, at 1.7 and 2.6 times the measured."}, "notes": ["BoltzTraP2 interpolated the bands from 826 irreducible k-points. The sums over the Fermi surface are at 300 K, without spin–orbit coupling. The plasma frequency is Drude's, unscreened. All electrons are taken to have one mean free path λ, which isn't calculated. Correlations that make electrons heavier are left out.", "These are the figures of the magnetic order that is given, and can change much with that order.", "The remaining notes are on the crystal's structure and ground state.", "r²SCAN puts the magnetic metals Cr, Fe and Co too low in energy beside many of their compounds, so one that has been made can seem unstable, most of all where that element is among its competing phases.", "r²SCAN can give a metal moments that are too large, or that the real one lacks, and can choose the wrong order."], "structure": {"cell": {"a": 4.93, "c": 24.215}, "sites": [["Y", "3a", 0, 0, 0], ["Ti", "3a", 0, 0, 0.1273], ["Ti", "3a", 0, 0, 0.4995], ["Ti", "3a", 0, 0, 0.621], ["Fe", "3a", 0, 0, 0.3121], ["Fe", "3a", 0, 0, 0.8128], ["Fe", "9b", 0.1657, 0.8343, 0.3986], ["Fe", "9b", 0.1678, 0.8322, 0.8934]], "relaxed_in": "r²SCAN", "starting_structure": "a guess, made by putting other elements into a known structure and scaling its cell"}, "values": {"plasma_frequency_eV": 3.18, "rms_fermi_velocity_1e5_m_per_s": 3.13, "resistivity_times_mean_free_path_1e-16_ohm_m2": 16.2, "lowest_plasma_frequency_eV": 3.1, "highest_plasma_frequency_eV": 3.21, "resistivity_times_mean_free_path_along_best_axis_1e-16_ohm_m2": 15.9, "resistivity_times_mean_free_path_along_worst_axis_1e-16_ohm_m2": 17.0, "spin_polarisation_of_current_percent": 8}, "ground_state": {"method": "r²SCAN", "program": "dft", "energy_above_hull_meV_per_atom": 29, "magnetic_order": "ferrimagnetic"}, "notes_on_the_results": {"notes": ["The plasma frequency is 3.21 eV in the ab plane and 3.10 along c, with a root mean square of 3.18.", "The resistivity times λ is 15.9 × 10⁻¹⁶ Ω m² in the ab plane and 17.0 along c, with a harmonic mean of 16.2.", "The mean plasma frequency is 2.33 eV for the majority spin and 2.16 eV for the minority spin, which add in squares. In these sums the two spins have 0.23 and 0.33 states per eV and atom, with root-mean-square velocities of 3.61 and 2.75 × 10⁵ m/s. With one relaxation time, the current's spin polarisation is 8%, in favour of the majority spin."]}, "run_times": {"this_property": ["r²SCAN single point with band energies, 9 runs (12 atoms, 500 k-points, spin-polarised): from 27 s (bands at 58 k-points) to 75 s (bands at 320 k-points) on 16 vCPUs (AMD EPYC), summing to 8.1 min.", "BoltzTraP2, band interpolation and Boltzmann transport, 4 runs (12 atoms): from 7 s (16 bands, 58 irreducible k-points) to 11 s (16 bands, 826 irreducible k-points) on 4 vCPUs (AMD EPYC), summing to 35 s.", "Together these used 2.2 vCPU-hours."]}}